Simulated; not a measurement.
{"formula": "Co3Ni6Pt", "space_group": "P2_1/m", "property": "relaxed structure and formation energy", "method": {"name": "r²SCAN", "program": "dft", "known_error": "On magnetic metals in our tests, it missed measured formation enthalpies by 0.08 eV per atom and volumes by 2% on average. Its competing phases and elements may have used any of our builds. Put on one zero, their energies agreed within 0.13 meV per atom in nine of ten, but about one magnetic run in fifty ended in another state."}, "notes": ["A learned potential took the relaxation's first steps, and DFT finished it. No distortion of lower symmetry was looked for, except any that an order of spins or orbitals brings, so the crystal may be unstable against one.", "The values with spin–orbit coupling rest on a further run, with no atom moved and the spins started along c. All the others leave it out.", "The hull is built from a list of measured and predicted phases of these elements, in the same method. Most of those were relaxed by a learned potential and then loosely by DFT, which in a few left the potential's cell as it was.", "In our tests the cohesive energies of 22 transition metals missed by 0.4 eV per atom on average, and a compound carries its elements' errors in proportion.", "The states at the Fermi level are averaged over about 0.1 eV.", "A label such as Co1 counts that element's sites, in the structure's order.", "The formation energy is relative to ferromagnetic fcc Co (lower in r²SCAN than its usual form), ferromagnetic fcc Ni and fcc Pt.", "Our list of phases has no other structure of this formula, so none was compared.", "r²SCAN puts the magnetic metals Cr, Fe and Co too low in energy beside many of their compounds, so one that has been made can seem unstable, most of all where that element is among its competing phases. In our tests, the formation energies of CoSb, Co₂P, Zr₂Co, HfCo₂, FeGe, FeSi and Cr₃Si lay about 0.1 to 0.2 eV per atom above measured ones, but those of Pt's alloys with Cr or Fe (CrPt₃, FePt, FePt₃ and Fe₃Pt) lay about as far below.", "r²SCAN can give a metal moments that are too large, or that the real one lacks, and can choose the wrong order."], "values": {"formation_energy_eV_per_atom": 0.0, "energy_above_hull_meV_per_atom": 53, "cohesive_energy_eV_per_atom": 4.78, "band_gap_eV": 0.0, "states_at_fermi_level_per_eV_per_atom": 1.03, "unenhanced_sommerfeld_coefficient_mJ_per_K2_per_mol_of_atoms": 2.44, "density_g_per_cm3": 10.75, "volume_Å3_per_atom": 11.18, "magnetic_order": "ferromagnetic", "kind_of_order_is_decided_in_this_method": true, "net_moment_μB_per_formula_unit": 10.84, "formation_energy_with_spin_orbit_eV_per_atom": 0.001, "band_gap_with_spin_orbit_eV": 0.0, "states_at_fermi_level_with_spin_orbit_per_eV_per_atom": 1.04, "dimensions_of_bonding": 3, "is_polar": false, "nearest_neighbours_Å": {"Co–Co": 2.4, "Co–Ni": 2.41, "Ni–Ni": 2.42, "Ni–Pt": 2.49}, "neighbours": {"Co1": "3 Co (1 at 2.40 and 2 at 2.47 Å), 8 Ni at 2.41 to 2.63 Å and 1 Pt at 2.56 Å [anticuboctahedron]", "Co2": "1 Co at 2.40 Å and 11 Ni at 2.42 to 2.52 Å [anticuboctahedron]", "Co3": "9 Ni at 2.43 to 2.63 Å, 2 Co at 2.47 Å and 1 Pt at 2.56 Å [anticuboctahedron]", "Ni1 and Ni2": "4 Co at 2.42 to 2.58 Å, 5 Ni at 2.43 to 2.67 Å and 3 Pt at 2.54 to 2.75 Å [anticuboctahedron]", "Ni3": "5 Co at 2.41 to 2.63 Å, 6 Ni at 2.43 to 2.53 Å and 1 Pt at 2.49 Å [anticuboctahedron]", "Ni4": "8 Ni at 2.42 to 2.52 Å and 4 Co (1 at 2.47, 2 at 2.48 and 1 at 2.52 Å) [anticuboctahedron]", "Ni5": "7 Ni at 2.42 to 2.53 Å, 4 Co (1 at 2.47, 2 at 2.48 and 1 at 2.63 Å) and 1 Pt at 2.52 Å [anticuboctahedron]", "Ni6": "5 Ni at 2.44 to 2.50 Å and 7 Co (1 at 2.48, 4 at 2.49 and 2 at 2.50 Å) [anticuboctahedron]", "Pt": "8 Ni at 2.49 to 2.75 Å, 2 Co at 2.56 Å and 2 Pt at 2.62 Å [anticuboctahedron]"}, "lowest_mixture_of_other_formulas": [{"formula": "CoNi8", "space_group": "I4/mmm", "share_of_atoms": 0.514, "formation_energy_eV_per_atom": -0.007, "structure_is_from": "Alexandria"}, {"formula": "Co2NiPt", "space_group": "Cmcm", "share_of_atoms": 0.4, "formation_energy_eV_per_atom": -0.117, "structure_is_from": "our own calculations"}, {"formula": "CoNi", "space_group": "Pmma", "share_of_atoms": 0.086, "formation_energy_eV_per_atom": -0.024, "structure_is_from": "our own calculations"}], "energy_above_that_mixture_meV_per_atom": 53}, "structure": {"cell": {"a": 6.631, "b": 4.083, "c": 8.709, "beta": 108.46}, "sites": [["Co", "2e", 0.11, 0.25, 0.2293], ["Co", "2e", 0.3, 0.25, 0.0358], ["Co", "2e", 0.7048, 0.25, 0.6405], ["Ni", "2e", 0.1072, 0.25, 0.7493], ["Ni", "2e", 0.3191, 0.25, 0.535], ["Ni", "2e", 0.4937, 0.25, 0.3283], ["Ni", "2e", 0.5049, 0.25, 0.8365], ["Ni", "2e", 0.6927, 0.25, 0.124], ["Ni", "2e", 0.9023, 0.25, 0.9374], ["Pt", "2e", 0.8898, 0.25, 0.4232]], "relaxed_in": "r²SCAN", "before_relaxation": {"source": "a calculated one from the Alexandria database", "space_group": "P2_1/m", "cell": {"a": 6.722, "b": 4.116, "c": 8.802, "beta": 109.1}, "sites": [["Co", "2e", 0.1063, 0.25, 0.2281], ["Co", "2e", 0.2991, 0.25, 0.0361], ["Co", "2e", 0.7016, 0.25, 0.6401], ["Ni", "2e", 0.1021, 0.25, 0.7482], ["Ni", "2e", 0.3158, 0.25, 0.532], ["Ni", "2e", 0.4905, 0.25, 0.3281], ["Ni", "2e", 0.501, 0.25, 0.8339], ["Ni", "2e", 0.6911, 0.25, 0.1227], ["Ni", "2e", 0.9005, 0.25, 0.9363], ["Pt", "2e", 0.8881, 0.25, 0.4238]]}}, "run_times": {"relaxation_and_ground_state": ["The learned potential PET-OMat, first guess at the structure, which DFT may not use (20 atoms): 5 s on 4 vCPUs (AMD EPYC).", "r²SCAN single point (20 atoms, 50 k-points, spin-polarised): 62 s on 4 vCPUs (Intel Xeon).", "r²SCAN single point, 55 runs: from 20 s (20 atoms, 240 k-points, spin-polarised, light settings) to 3.5 min (40 atoms, 192 k-points, spin-polarised) on 16 vCPUs, summing to 66 min.", "r²SCAN relaxation, 3 runs (spin-polarised): from 67 s (20 atoms, 168 k-points, 7 steps) to 5.2 min (40 atoms, 90 k-points, 6 steps) on 16 vCPUs (Intel Xeon), summing to 11 min.", "r²SCAN single point with band energies, 2 runs (20 atoms, 384 k-points, bands at 153 k-points, spin-polarised): 1.9 to 2.4 min each on 16 vCPUs (Intel Xeon).", "r²SCAN single point with density of states (20 atoms, 96 k-points, 768-point k-mesh for the density of states, spin-polarised): 2.4 min on 16 vCPUs (Intel Xeon).", "r²SCAN+SOC single point with density of states (20 atoms, 96 k-points, 768-point k-mesh for the density of states): 4.1 min on 16 vCPUs (Intel Xeon).", "Together these used 24 vCPU-hours."]}}